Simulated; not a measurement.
{"formula": "YPTe", "space_group": "Pnma", "property": "relaxed structure and formation energy", "method": {"name": "r²SCAN", "program": "dft", "known_error": "On compounds other than oxides and halides in our tests, it missed measured formation enthalpies by 0.06 eV per atom and volumes by 1.6% on average. Its competing phases and elements may have used any of our builds. Put on one zero, their energies agreed within 0.13 meV per atom in nine of ten, but about one magnetic run in fifty ended in another state."}, "notes": ["A learned potential took the relaxation's first steps, and DFT finished it. No distortion of lower symmetry was looked for, except any that an order of spins or orbitals brings, so the crystal may be unstable against one.", "The values with spin–orbit coupling rest on a further run, with no atom moved. All the others leave it out.", "The hull is built from a list of measured and predicted phases of these elements, in the same method. Most of those were relaxed by a learned potential and then loosely by DFT, which in a few left the potential's cell as it was.", "In our tests the cohesive energies of 22 transition metals missed by 0.4 eV per atom on average, and a compound carries its elements' errors in proportion.", "A label such as Y1 counts that element's sites, in the structure's order.", "The formation energy is relative to hcp Y (ferromagnetic in r²SCAN, unlike the real metal; the moments lower that metal by about 40 meV per Y atom), black P (measured enthalpies usually start from red P or else from white P, which lies higher) and trigonal Te.", "Our list of phases has no other structure of this formula, so none was compared."], "caution": "Some of these results are doubtful; see the notes after them.", "values": {"formation_energy_eV_per_atom": -1.303, "energy_above_hull_meV_per_atom": 67, "cohesive_energy_eV_per_atom": 4.56, "band_gap_eV": 0.16, "gap_is_direct": false, "least_direct_gap_eV": 0.63, "density_g_per_cm3": 5.5, "volume_Å3_per_atom": 24.92, "magnetic_order": "none", "formation_energy_with_spin_orbit_eV_per_atom": -1.298, "band_gap_with_spin_orbit_eV": 0.09, "least_direct_gap_with_spin_orbit_eV": 0.59, "dimensions_of_bonding": 3, "is_polar": false, "nearest_neighbours_Å": {"P–P": 2.28, "Y–P": 2.85, "Y–Te": 3.02}, "neighbours": {"Y1": "5 Te at 3.07 to 3.49 Å and 4 P (2 at 3.13 and 2 at 3.20 Å)", "Y2": "4 P (2 at 2.85 and 2 at 3.16 Å) and 5 Te at 3.02 to 3.38 Å", "P": "2 P at 2.28 and 2.29 Å (104° apart) and 4 Y at 2.85 to 3.20 Å", "Te1": "5 Y at 3.03 to 3.49 Å", "Te2": "5 Y at 3.02 to 3.38 Å"}, "lowest_mixture_of_other_formulas": [{"formula": "Y2Te3", "space_group": "Fddd", "share_of_atoms": 0.556, "formation_energy_eV_per_atom": -1.698, "structure_is_from": "the Materials Project"}, {"formula": "YP5", "space_group": "P2_1/m", "share_of_atoms": 0.333, "formation_energy_eV_per_atom": -0.655, "structure_is_from": "the Materials Project"}, {"formula": "YP", "space_group": "Fm-3m", "share_of_atoms": 0.111, "formation_energy_eV_per_atom": -1.872, "structure_is_from": "the Materials Project"}], "energy_above_that_mixture_meV_per_atom": 67}, "structure": {"cell": {"a": 5.775, "b": 5.69, "c": 18.205}, "sites": [["Y", "4c", 0.0149, 0.25, 0.1196], ["Y", "4c", 0.4864, 0.25, 0.8686], ["P", "8d", 0.1912, 0.0487, 0.5035], ["Te", "4c", 0.0139, 0.25, 0.3113], ["Te", "4c", 0.4884, 0.25, 0.6829]], "relaxed_in": "r²SCAN", "before_relaxation": {"source": "a guess, made by putting other elements into another crystal's structure, and relaxing or resizing it with learned potentials", "space_group": "Pnma", "cell": {"a": 5.787, "b": 5.688, "c": 18.049}, "sites": [["Y", "4c", 0.0127, 0.25, 0.1177], ["Y", "4c", 0.4815, 0.25, 0.8659], ["P", "8d", 0.189, 0.0497, 0.504], ["Te", "4c", 0.0126, 0.25, 0.3101], ["Te", "4c", 0.4861, 0.25, 0.6816]]}}, "notes_on_the_results": {"notes": ["With a gap as narrow as this crystal's, r²SCAN can put the wrong valley lowest, as it does in Ge.", "Through its 4 P and 5 Te, each Y shares faces with 4 Y, edges with 8 Y, and corners with 4 Y.", "The relaxed crystal is itself among the listed phases, one built by analogy with a form of YPS.", "No moments survive from a start with parallel spins.", "The band gap is indirect, from a point near k = (0, 0.26, 0) to the zone-boundary point k = (0.5, 0, 0). The least direct gap lies at a point near k = (0.47, 0, 0). Here k is in the reciprocal axes of the conventional cell.", "In r²SCAN, a gap as narrow as this crystal's is often half the real one, or less."]}, "run_times": {"relaxation_and_ground_state": ["The learned potential PET-MAD, first guess at the structure, which DFT may not use (24 atoms): 17 s on 4 vCPUs (AMD EPYC).", "r²SCAN single point, 4 runs (24 atoms, 18 k-points): from 22 s (light settings) to 63 s (spin-polarised) on 4 vCPUs (Intel Xeon), summing to 2.5 min.", "r²SCAN single point, 2 runs (24 atoms): 7 s (80 k-points) and 14 s (96 k-points) on 16 vCPUs (AMD EPYC).", "r²SCAN relaxation (24 atoms, 32 k-points, 6 steps): 12 s on 16 vCPUs (AMD EPYC).", "r²SCAN single point with band energies, 3 runs (24 atoms, 36 k-points): from 14 s (bands at 44 k-points) to 29 s (bands at 70 k-points) on 16 vCPUs, summing to 60 s.", "r²SCAN+SOC single point with band energies (24 atoms, 18 k-points, bands at 16 k-points): 19 s on 16 vCPUs (AMD EPYC).", "Together these used 41 vCPU-minutes."]}}